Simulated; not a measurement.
{"formula": "Zr3ZnAl2", "space_group": "P4/mmm", "property": "optical response and colour of a metal", "method": {"name": "r²SCAN", "program": "dft", "known_error": "In our tests on 21 metals, its reflectance near 633 nm missed the measured one by 4 percentage points in the median, but by 19 to 28 in copper, TiN and AuAl₂, and in an earlier test by 38 in VN."}, "notes": ["The spectrum is that of independent particles, without local fields or spin–orbit coupling. The free electrons' damping isn't calculated, but taken as 0.1 eV. The transitions between bands are smeared by 0.1 eV, and their lifetimes, which would smooth peaks and dips, are left out.", "A reflectance is a flat surface's at normal incidence, and the colour is that of its mirror reflection in daylight. They and ε are means over polarisations. The film is free-standing and has that mean ε, and the sunlight is AM1.5G. The sphere is far smaller than the wavelength, and a value for a range is a mean over photon energy.", "The lowest plasmon is taken as the first energy at which ε₁ rises through zero with an ε₂ under 2, or under 5 if that zero is sharp. The strongest peak of energy loss can lie far higher. Over 8 eV ε₁ often grazes zero, so the plasmon can be many eV wide, and another zero could have counted. Its energy hasn't been tested against measurement."], "values": {"unscreened_plasma_energy_of_free_electrons_eV": 4.5, "least_unscreened_plasma_energy_over_polarisations_eV": 3.14, "polarisation_of_plasmon_and_onset": "across c", "lowest_plasmon_eV": 15.97, "interband_onset_eV": null, "reflectance_percent": {"450 nm": 50, "550 nm": 49, "633 nm": 51, "650 nm": 52}, "permittivity_at_633_nm": {"ε1": 0.39, "ε2": 17}, "interband_ε2": {"0.5 eV": 54, "0.75 eV": 31, "1 eV": 32, "1.25 eV": 24, "1.5 eV": 19, "2 eV": 17, "3 eV": 15, "5 eV": 8.9}, "colour_CIELAB": {"L*": 75, "a*": 2, "b*": -1, "C*": 2}, "sunlight_absorbed_by_an_opaque_piece_percent": 43, "daylight_through_a_10_nm_film_percent": 27, "width_of_hyperbolic_range_eV": 0.0, "absorption_of_a_small_sphere_in_water_um2_per_um3": {"400 to 700 nm": 15, "700 to 1350 nm": 6.2}, "mean_interband_ε2_from_800_to_2500_nm": 30}, "structure": {"cell": {"a": 3.048, "c": 12.214}, "sites": [["Zr", "1a", 0, 0, 0], ["Zr", "2g", 0, 0, 0.3384], ["Zn", "1d", 0.5, 0.5, 0.5], ["Al", "2h", 0.5, 0.5, 0.1701]], "relaxed_in": "r²SCAN", "starting_structure": "a calculated one from the Alexandria database"}, "ground_state": {"method": "r²SCAN", "program": "dft", "energy_above_hull_meV_per_atom": 74, "magnetic_order": "none"}, "notes_on_the_results": {"notes": ["The free electrons' plasma energy is 4.50 eV (5.0 across c and 3.1 along c). The plasmon is given for light polarised across c, where the crystal conducts best. That polarisation's ε₁ first rises through zero at 2.05 eV, but with an ε₂ of 16 that is too damped to count as a plasmon. The lowest zero that is sharp, or has little loss, is the plasmon at 15.97 eV.", "For light polarised across c, the ε₂ of the transitions between bands is already over 1 at 0.3 eV, the lowest energy that is looked at, so no onset is given. A clear window, in which it stays under 1 just above the plasmon, is looked for only where the plasmon lies under 5 eV.", "At 633 nm, by axis, ε is −0.61 + 17i across c and 2.4 + 17i along c. Depending on the polarisation, it reflects 52% across c and 49% along c, a contrast of 3 points.", "The absorption of a small sphere of it in water has no strong, clear peak between 0.5 and 5 eV, but rises to 58 μm² per μm³ by 5 eV. The sphere's plasmon needs ε₁ near −3.5 and a small ε₂.", "From 5.60 eV to 6.71 eV, ε₁ is negative for one polarisation and positive for another, and that is the widest of several such stretches. But to count as hyperbolic it has to be larger in size than ε₂ in both, and no such range is 0.05 eV wide. Within that stretch it comes nearest at 6.36 eV, where ε is −3.3 + 7.0i across c and 2.2 + 7.2i along c."]}, "run_times": {"this_property": ["r²SCAN single point with independent-particle optics (6 atoms, 512 k-points, 128-point k-mesh for the optics, 78 bands, k·p interpolation between the k-points): 49 s on 4 vCPUs (AMD EPYC)."]}}